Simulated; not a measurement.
{"formula": "La2Ag2As3", "space_group": "C2/m", "property": "refractive index and optical absorption", "method": {"name": "r²SCAN by independent particles, moved to HSE06's gap, without excitons, local fields, phonons or spin–orbit coupling", "program": "dft", "known_error": "In our tests on 54 crystals with direct gaps over 1.2 eV, it missed the refractive index measured below the gap by 3% on average, while Abbe numbers were about a quarter too high, and absorption near the edge was often only half the measured."}, "notes": ["Local fields, which are strong in a molecule or a molecular ion, would lower the index most along its bonds, and can halve the birefringence. r²SCAN misplaces the f levels of La, so the transitions from or to them are unreliable.", "The onsets share the error of HSE06's gap. In our tests on 80 compounds of Cu or Ag, HSE06 missed the measured gap by 0.35 eV on average, and was usually too narrow.", "Coordinates of k are in the reciprocal axes of the conventional cell."], "caution": "The crystal's structure or ground state is in some doubt; see the notes after the results.", "values": {"refractive_index_at_long_wavelengths": 4.06, "electronic_permittivity": 16.5, "refractive_index_at_589_nm": 4.2, "refractive_index_at_589_nm_by_polarisation": {"perpendicular to the bc plane": 3.58, "along b": 4.33, "along c": 4.63}, "birefringence_at_long_wavelengths": 0.391, "birefringence_at_589_nm": 1.049, "abbe_number": null, "onset_of_direct_absorption_at_1_per_μm_eV": 0.79, "onset_above_band_gap_eV": 0.43, "onset_of_direct_absorption_at_10_per_μm_eV": 1.21, "direct_absorption_at_589_nm_per_μm": 31, "efficiency_of_an_ideal_solar_cell_0.5_μm_thick_by_direct_absorption_percent": 6.6}, "structure": {"cell": {"a": 15.846, "b": 4.376, "c": 12.137, "beta": 125.87}, "sites": [["La", "4i", 0.1055, 0, 0.44], ["La", "4i", 0.2394, 0, 0.8383], ["Ag", "4i", 0.0857, 0, 0.1521], ["Ag", "4i", 0.4529, 0, 0.1801], ["As", "4i", 0.1273, 0, 0.9706], ["As", "4i", 0.3347, 0, 0.678], ["As", "4i", 0.4214, 0, 0.3811]], "relaxed_in": "r²SCAN", "starting_structure": "a calculated one from the Alexandria database"}, "ground_state": {"method": "r²SCAN", "program": "dft", "energy_above_hull_meV_per_atom": 54, "magnetic_order": "none"}, "notes_on_the_results": {"notes": ["Every transition is moved up by 0.17 eV, which makes the least direct gap 0.48 eV, as in HSE06. The band gap in HSE06 is 0.36 eV, and without phonons nothing is absorbed between the two.", "The transition across r²SCAN's least direct gap, at the zone-boundary point k = (1, 0, 0), is weak: its Kane energy 2|p|²/m is 0.04 eV, as a mean over polarisations. The first transition at that point whose mean Kane energy is 1 eV or more lies 0.51 eV higher.", "Direct absorption that is under 1 per μm, but can still matter in a thick piece, begins at the least direct gap of 0.48 eV.", "Some polarisation reaches 1 per μm at 0.55 eV, and at 0.94 eV all of them do, a spread of 0.39 eV. The first polarisation lies along b and the last at 5° from a, 90° apart.", "Up to 7 eV, the mean ε₂, smoothed by 0.1 eV, has a peak of 18 at 2.8 eV.", "Light of 589 nm lies above the direct gap, so the index there is the real part of a complex one, which we haven't tested and which can change fast with the wavelength. The mean index doesn't rise from 656 nm to 486, where it is 4.39 and 4.01, so it has no Abbe number.", "Sunlight (AM1.5G) offers 67.5 mA/cm² above the band gap of 0.36 eV, of which a film 500 nm thick on a mirror, with no reflection at its front, absorbs 59.0 by direct transitions. With only the radiative loss of a perfect absorber with that gap, a film's efficiency would be 6.6%.", "The remaining notes are on the crystal's structure and ground state.", "In r²SCAN, a gap as narrow as this crystal's is often half the real one, or less."]}, "run_times": {"this_property": ["HSE06 single point with band energies, 4 runs (14 atoms, 54 k-points): from 33 s (bands at 7 k-points) to 73 s (bands at 10 k-points) on 16 vCPUs, summing to 3.4 min.", "r²SCAN single point with independent-particle optics (14 atoms, 108 k-points, 216 bands, k·p interpolation between the k-points): 2.6 min on 4 vCPUs (Intel Xeon).", "r²SCAN single point with independent-particle optics (14 atoms, 108 k-points, 1 k-point for the optics, 66 empty bands): 66 s on 4 vCPUs (Intel Xeon).", "Together these used 69 vCPU-minutes."]}}